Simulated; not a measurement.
{"material": "ErSb on 6H-SiC(0001)", "family": "contacts to silicon carbide", "design": {"semiconductor": "6H-SiC", "face": "(0001)", "contact": "ErSb"}, "name": "ErSb on 6H-SiC(0001)", "semiconductor": "6H-SiC", "semiconductor_face": "(0001)", "contact": "ErSb", "contact_structure": "rock salt", "contact_space_group": "Fm-3m", "spin": "none, so any magnetic order is left out", "terminating_element": null, "segregated_element": null, "method": "Periodic cells of alternating semiconductor and contact, each with two interfaces and its own orientation of the contact, which takes the strain. The learned potential PET-MAD chose each cell's endings and arrangement. Our DFT code then relaxed all but the semiconductor's middle in r²SCAN (PAW, 480 eV). A barrier joins r²SCAN's Fermi level to the bulk's HSE06 band edges through the electrostatic potential in that middle, with spin–orbit coupling in the valence edge. It is the named face's, and the interface energy is the mean of that face's and the opposite one's. The interface energy is against the bulk semiconductor and the strained contact, whose strain energy is the learned potential's, at the chemical potentials given, which are in the middle of any range that is left free, and against the pure element for any added atoms. That with no reservoir has each cell at the potentials that favour it least, of those that the two crystals allow. A relaxation has settled once its forces are under 0.12 eV/Å and the next step promises under 0.03 eV, or once they are under 0.35 eV/Å and two steps have gained under 0.03 eV.", "check_against_measurements": {"summary": "This method failed its comparison with measurements on such contacts. Against 8 published barriers of cleanly laid or reacted contacts on bare 6H-SiC, it was 0.39 eV off (root mean square), and 0.18 eV too high on average. Seven more, on oxygen-covered 3C-SiC, were 0.71 eV too low. Over all 15, the difference between two contacts was 0.51 eV off, which is worse than the 0.41 eV of predicting none, and had the right sign in only 12 of 23 pairs that differ by 0.2 eV or more. Most compounds, and interface energies, are unchecked. The calculated gaps are 0.11 to 0.14 eV under the measured ones in Hara's thesis (Kyoto University). So these values are this method's, and aren't known to be a real contact's.", "properties": {}}, "known_limit": "Where our DFT code holds a lanthanide's 4f shell in the core, it uses pslibrary's PAW files with an added f projector. That projector was set by agreement with VASP, so a repeat in VASP isn't wholly independent.", "notes": ["on this polar face the barrier is rough, as the potential's slope in the semiconductor's middle is followed in a straight line to the face", "the 4f electrons of Er are held in the core, as for a trivalent atom", "every interface is clean and at 0 K; the search lets the outer 3 to 4 Å of each crystal mix, which for a reactive metal can take up most or all of the contact, as that may be only 11 Å thick", "the search is short and can miss the lowest arrangement, and the barriers have no image lowering or band bending", "the k-mesh is shifted to leave out the zone's centre, so states at a band's very edge aren't sampled; a negative barrier means that the Fermi level lies in the band, and its size is rough", "VASP supplied the band edges' small steps from the k-mesh to the true extrema, and the spin–orbit shift", "the learned potential was given Y in place of Er", "the search could add or remove outer atoms, so the element that meets the contact needn't be the one that usually ends this face"], "electron_barrier_eV": 1.38, "hole_barrier_eV": 1.53, "hse06_band_gap_eV": 2.91, "interface_energy_J_per_m2": 1.66, "interface_energy_with_no_reservoir_J_per_m2": 2.41, "values_are": "means over the cells", "cells_without_a_result": 0, "barrier_standard_error_eV": 0.33, "barrier_standard_error_is": "from these cells' scatter", "chemical_potentials_against_the_elements_eV": {"Si": -0.36, "C": -0.36, "Er": -1.34, "Sb": -1.34}, "cells": [{"contact_face": "(111)", "contact_strains_percent": [6.4, 6.4], "area_angstrom2": 73.8, "formula": "C81Er21Sb16Si82", "electron_barrier_eV": 1.05, "hole_barrier_eV": 1.86, "interface_energy_J_per_m2": 1.79, "rough_electron_barrier_at_the_opposite_face_eV": 1.49, "k_mesh": [4, 4, 1], "largest_force_eV_per_angstrom": 0.081, "relaxation_settled": true, "thickest_mixed_layer_angstrom": 0.0, "contact_atoms": 37, "contact_atoms_over_3.6_angstrom_from_the_semiconductors": 27, "structure_from_the_learned_potential": {"lattice_angstrom": [[9.23, 0.0, 0.0], [-4.615, 7.993, 0.0], [1.924, -1.379, 39.044]], "species": ["Sb", "Sb", "Sb", "Sb", "Er", "Er", "Er", "Er", "Er", "C", "C", "C", "C", "C", "C", "C", "C", "C", "Si", "Si", "Si", "Si", "Si", "Si", "Si", "Si", "Si", "C", "C", "C", "C", "C", "C", "C", "C", "C", "Si", "Si", "Si", "Si", "Si", "Si", "Si", "Si", "Si", "C", "C", "C", "C", "C", "C", "C", "C", "C", "Si", "Si", "Si", "Si", "Si", "Si", "Si", "Si", "Si", "C", "C", "C", "C", "C", "C", "C", "C", "C", "Si", "Si", "Si", "Si", "Si", "Si", "Si", "Si", "Si", "C", "C", "C", "C", "C", "C", "C", "C", "C", "Si", "Si", "Si", "Si", "Si", "Si", "Si", "Si", "Si", "C", "C", "C", "C", "C", "C", "C", "C", "C", "Si", "Si", "Si", "Si", "Si", "Si", "Si", "Si", "Si", "C", "C", "C", "C", "C", "C", "C", "C", "C", "Si", "Si", "Si", "Si", "Si", "Si", "Si", "Si", "Si", "C", "C", "C", "C", "C", "C", "C", "C", "C", "Si", "Si", "Si", "Si", "Si", "Si", "Si", "Si", "Si", "C", "C", "C", "C", "C", "C", "C", "C", "C", "Si", "Si", "Si", "Si", "Si", "Si", "Si", "Si", "Si", "Si", "Er", "Er", "Er", "Er", "Sb", "Sb", "Sb", "Sb", "Er", "Er", "Er", "Er", "Sb", "Sb", "Sb", "Sb", "Er", "Er", "Er", "Er", "Sb", "Sb", "Sb", "Sb", "Er", "Er", "Er", "Er"], "cartesian_positions_angstrom": [[-1.981, 7.328, -14.206], [5.008, 3.448, -14.187], [2.566, 7.439, -14.122], [0.594, 3.261, -13.996], [3.399, 1.624, -12.341], [-0.158, 5.75, -12.193], [7.297, 2.606, -12.182], [-4.336, 7.991, -12.149], [3.184, 5.113, -12.143], [4.614, 6.216, -10.497], [1.528, 6.171, -10.47], [7.73, 0.918, -10.468], [-0.089, 3.602, -10.447], [3.078, 3.498, -10.426], [1.586, 0.91, -10.418], [4.594, 0.896, -10.381], [6.172, 3.523, -10.353], [-1.509, 6.213, -10.35], [3.04, 7.129, -9.837], [1.485, 4.391, -9.807], [0.016, 1.842, -9.806], [4.663, 4.4, -9.784], [-3.022, 7.08, -9.775], [6.132, 1.749, -9.747], [0.01, 7.135, -9.74], [-1.567, 4.455, -9.731], [3.068, 1.777, -9.65], [3.072, 7.107, -7.918], [1.531, 4.431, -7.895], [0.004, 1.786, -7.893], [4.609, 4.444, -7.885], [-3.084, 7.107, -7.879], [6.16, 1.764, -7.856], [0.012, 7.103, -7.852], [-1.547, 4.444, -7.837], [3.076, 1.776, -7.801], [3.068, 5.33, -7.27], [9.222, 0.005, -7.267], [-1.536, 2.665, -7.238], [-0.001, 5.323, -7.238], [6.146, 5.331, -7.232], [1.546, 7.987, -7.231], [4.627, 2.669, -7.224], [1.526, 2.67, -7.224], [-1.538, 7.979, -7.221], [-0.004, 0.001, -5.361], [7.692, 2.663, -5.343], [6.147, 5.331, -5.341], [-1.54, 7.988, -5.336], [1.534, 2.666, -5.337], [0.002, 5.327, -5.343], [1.541, 7.99, -5.341], [4.618, 2.667, -5.337], [3.072, 5.33, -5.363], [3.078, 7.104, -4.725], [6.157, 1.775, -4.719], [4.61, 4.445, -4.722], [-3.082, 7.105, -4.722], [-0.003, 1.775, -4.721], [-1.539, 4.441, -4.723], [0.002, 7.102, -4.719], [3.076, 1.776, -4.72], [1.538, 4.443, -4.721], [3.077, 7.105, -2.831], [6.153, 1.776, -2.831], [4.615, 4.441, -2.831], [-3.077, 7.105, -2.831], [0.0, 1.776, -2.831], [-1.538, 4.441, -2.831], [0.0, 7.105, -2.831], [3.077, 1.776, -2.831], [1.538, 4.441, -2.831], [1.538, 6.217, -2.204], [4.615, 0.888, -2.204], [3.077, 3.553, -2.204], [4.615, 6.217, -2.204], [7.692, 0.888, -2.204], [6.153, 3.553, -2.204], [-1.538, 6.217, -2.204], [1.538, 0.888, -2.204], [0.0, 3.553, -2.204], [1.538, 6.217, -0.317], [4.615, 0.888, -0.317], [3.077, 3.553, -0.317], [4.615, 6.217, -0.317], [7.692, 0.888, -0.317], [6.153, 3.553, -0.317], [-1.538, 6.217, -0.317], [1.538, 0.888, -0.317], [0.0, 3.553, -0.317], [0.0, 0.0, 0.314], [7.692, 2.664, 0.314], [6.153, 5.329, 0.314], [-1.538, 7.993, 0.314], [1.538, 2.664, 0.314], [0.0, 5.329, 0.314], [1.538, 7.993, 0.314], [4.615, 2.664, 0.314], [3.077, 5.329, 0.314], [0.0, 0.0, 2.206], [7.692, 2.664, 2.206], [6.153, 5.329, 2.206], [-1.538, 7.993, 2.206], [1.538, 2.664, 2.206], [0.0, 5.329, 2.206], [1.538, 7.993, 2.206], [4.615, 2.664, 2.206], [3.077, 5.329, 2.206], [1.538, 6.217, 2.831], [4.615, 0.888, 2.831], [3.077, 3.553, 2.831], [4.615, 6.217, 2.831], [7.692, 0.888, 2.831], [6.153, 3.553, 2.831], [-1.538, 6.217, 2.831], [1.538, 0.888, 2.831], [0.0, 3.553, 2.831], [1.533, 6.218, 4.722], [4.615, 0.888, 4.728], [3.076, 3.551, 4.727], [4.615, 6.216, 4.725], [7.69, 0.89, 4.721], [6.154, 3.551, 4.727], [-1.533, 6.218, 4.722], [1.54, 0.89, 4.722], [-0.0, 3.561, 4.716], [3.068, 7.103, 5.335], [6.152, 1.774, 5.356], [4.615, 4.436, 5.352], [-3.068, 7.103, 5.335], [-0.0, 1.789, 5.329], [-1.538, 4.443, 5.349], [0.0, 7.108, 5.359], [3.078, 1.774, 5.355], [1.537, 4.443, 5.349], [0.0, 1.801, 7.212], [-3.063, 7.102, 7.224], [3.064, 7.102, 7.224], [1.537, 4.445, 7.242], [-1.536, 4.444, 7.243], [4.615, 4.433, 7.249], [3.08, 1.772, 7.258], [6.151, 1.772, 7.259], [0.0, 7.112, 7.267], [0.0, 0.013, 7.754], [3.075, 5.322, 7.865], [6.155, 5.322, 7.866], [1.546, 2.674, 7.866], [7.684, 2.673, 7.868], [0.0, 5.329, 7.89], [-1.538, 7.995, 7.892], [1.538, 7.995, 7.892], [4.615, 2.66, 7.896], [-0.002, 0.024, 9.603], [3.076, 5.32, 9.772], [6.151, 5.318, 9.773], [-0.002, 5.326, 9.775], [1.556, 2.673, 9.77], [7.671, 2.672, 9.773], [4.613, 2.645, 9.805], [-1.554, 7.985, 9.842], [1.55, 7.985, 9.842], [0.0, 1.774, 10.279], [3.152, 7.104, 10.283], [-3.155, 7.104, 10.284], [4.613, 4.449, 10.436], [1.523, 4.45, 10.486], [-1.525, 4.449, 10.486], [-0.002, 7.064, 10.494], [3.072, 1.783, 10.491], [6.155, 1.782, 10.495], [-0.006, 0.058, 12.186], [1.854, 7.577, 12.896], [-1.863, 7.582, 12.9], [-0.0, 3.194, 12.967], [4.613, 3.052, 12.921], [4.616, 5.967, 14.368], [-0.003, 5.906, 14.69], [2.3, 2.031, 14.739], [6.926, 2.027, 14.734], [-2.397, 4.731, 16.283], [-0.002, 0.514, 16.265], [2.403, 4.74, 16.281], [4.622, 0.616, 16.355], [0.002, 3.32, 17.97], [-2.32, 7.322, 18.049], [4.614, 3.33, 18.034], [2.325, 7.32, 18.064], [4.635, 5.959, 19.748], [6.966, 2.036, 19.715], [-0.004, 5.923, 19.719], [2.27, 2.029, 19.71], [-2.284, 4.65, 21.493], [0.002, 0.669, 21.47], [2.301, 4.657, 21.486], [4.613, 0.66, 21.41], [2.296, 7.342, 23.132], [4.607, 3.294, 23.098], [-2.298, 7.354, 23.102], [0.041, 3.293, 23.171]]}, "structure_relaxed_in_r2scan": {"lattice_angstrom": [[9.23, 0.0, 0.0], [-4.615, 7.993, 0.0], [1.911, -1.239, 38.753]], "species": ["Sb", "Sb", "Sb", "Sb", "Er", "Er", "Er", "Er", "Er", "C", "C", "C", "C", "C", "C", "C", "C", "C", "Si", "Si", "Si", "Si", "Si", "Si", "Si", "Si", "Si", "C", "C", "C", "C", "C", "C", "C", "C", "C", "Si", "Si", "Si", "Si", "Si", "Si", "Si", "Si", "Si", "C", "C", "C", "C", "C", "C", "C", "C", "C", "Si", "Si", "Si", "Si", "Si", "Si", "Si", "Si", "Si", "C", "C", "C", "C", "C", "C", "C", "C", "C", "Si", "Si", "Si", "Si", "Si", "Si", "Si", "Si", "Si", "C", "C", "C", "C", "C", "C", "C", "C", "C", "Si", "Si", "Si", "Si", "Si", "Si", "Si", "Si", "Si", "C", "C", "C", "C", "C", "C", "C", "C", "C", "Si", "Si", "Si", "Si", "Si", "Si", "Si", "Si", "Si", "C", "C", "C", "C", "C", "C", "C", "C", "C", "Si", "Si", "Si", "Si", "Si", "Si", "Si", "Si", "Si", "C", "C", "C", "C", "C", "C", "C", "C", "C", "Si", "Si", "Si", "Si", "Si", "Si", "Si", "Si", "Si", "C", "C", "C", "C", "C", "C", "C", "C", "C", "Si", "Si", "Si", "Si", "Si", "Si", "Si", "Si", "Si", "Si", "Er", "Er", "Er", "Er", "Sb", "Sb", "Sb", "Sb", "Er", "Er", "Er", "Er", "Sb", "Sb", "Sb", "Sb", "Er", "Er", "Er", "Er", "Sb", "Sb", "Sb", "Sb", "Er", "Er", "Er", "Er"], "cartesian_positions_angstrom": [[-1.976, 7.317, -14.142], [4.997, 3.406, -14.131], [2.579, 7.409, -14.097], [0.575, 3.236, -13.982], [3.332, 1.642, -12.309], [-0.142, 5.699, -12.143], [7.321, 2.603, -12.139], [-4.358, 7.985, -12.095], [3.198, 5.123, -12.093], [4.614, 6.218, -10.496], [1.534, 6.173, -10.473], [7.732, 0.914, -10.472], [-0.084, 3.602, -10.446], [3.072, 3.503, -10.423], [1.581, 0.919, -10.421], [4.591, 0.903, -10.387], [6.18, 3.532, -10.351], [-1.509, 6.207, -10.348], [3.037, 7.13, -9.828], [1.486, 4.396, -9.796], [0.015, 1.845, -9.796], [4.668, 4.396, -9.787], [-3.011, 7.084, -9.783], [6.119, 1.757, -9.753], [-0.0, 7.147, -9.751], [-1.563, 4.456, -9.716], [3.075, 1.778, -9.651], [3.072, 7.108, -7.915], [1.529, 4.432, -7.887], [0.004, 1.79, -7.886], [4.611, 4.445, -7.887], [-3.082, 7.108, -7.884], [6.163, 1.766, -7.859], [0.014, 7.104, -7.858], [-1.544, 4.445, -7.827], [3.077, 1.778, -7.806], [3.07, 5.33, -7.27], [9.226, 0.007, -7.269], [-1.536, 2.668, -7.236], [-0.001, 5.327, -7.236], [6.147, 5.333, -7.236], [1.545, 7.99, -7.236], [4.628, 2.67, -7.229], [1.528, 2.672, -7.224], [-1.536, 7.981, -7.228], [-0.003, 0.002, -5.361], [7.693, 2.663, -5.34], [6.147, 5.333, -5.341], [-1.539, 7.988, -5.338], [1.534, 2.667, -5.335], [0.003, 5.33, -5.34], [1.542, 7.992, -5.341], [4.62, 2.668, -5.339], [3.074, 5.331, -5.361], [3.078, 7.105, -4.725], [6.157, 1.776, -4.718], [4.612, 4.445, -4.722], [-3.082, 7.106, -4.722], [-0.003, 1.775, -4.72], [-1.539, 4.442, -4.723], [0.003, 7.103, -4.718], [3.077, 1.777, -4.721], [1.539, 4.444, -4.72], [3.077, 7.105, -2.831], [6.153, 1.776, -2.831], [4.615, 4.441, -2.831], [-3.077, 7.105, -2.831], [0.0, 1.776, -2.831], [-1.538, 4.441, -2.831], [0.0, 7.105, -2.831], [3.077, 1.776, -2.831], [1.538, 4.441, -2.831], [1.538, 6.217, -2.204], [4.615, 0.888, -2.204], [3.077, 3.553, -2.204], [4.615, 6.217, -2.204], [7.692, 0.888, -2.204], [6.153, 3.553, -2.204], [-1.538, 6.217, -2.204], [1.538, 0.888, -2.204], [0.0, 3.553, -2.204], [1.538, 6.217, -0.317], [4.615, 0.888, -0.317], [3.077, 3.553, -0.317], [4.615, 6.217, -0.317], [7.692, 0.888, -0.317], [6.153, 3.553, -0.317], [-1.538, 6.217, -0.317], [1.538, 0.888, -0.317], [0.0, 3.553, -0.317], [0.0, 0.0, 0.314], [7.692, 2.664, 0.314], [6.153, 5.329, 0.314], [-1.538, 7.993, 0.314], [1.538, 2.664, 0.314], [0.0, 5.329, 0.314], [1.538, 7.993, 0.314], [4.615, 2.664, 0.314], [3.077, 5.329, 0.314], [0.0, 0.0, 2.206], [7.692, 2.664, 2.206], [6.153, 5.329, 2.206], [-1.538, 7.993, 2.206], [1.538, 2.664, 2.206], [0.0, 5.329, 2.206], [1.538, 7.993, 2.206], [4.615, 2.664, 2.206], [3.077, 5.329, 2.206], [1.538, 6.217, 2.831], [4.615, 0.888, 2.831], [3.077, 3.553, 2.831], [4.615, 6.217, 2.831], [7.692, 0.888, 2.831], [6.153, 3.553, 2.831], [-1.538, 6.217, 2.831], [1.538, 0.888, 2.831], [0.0, 3.553, 2.831], [1.532, 6.208, 4.723], [4.616, 0.881, 4.728], [3.076, 3.542, 4.724], [4.616, 6.208, 4.721], [7.692, 0.881, 4.719], [6.155, 3.542, 4.725], [-1.531, 6.207, 4.723], [1.539, 0.881, 4.72], [0.0, 3.55, 4.713], [3.068, 7.094, 5.334], [6.155, 1.764, 5.356], [4.615, 4.428, 5.348], [-3.066, 7.093, 5.334], [0.0, 1.78, 5.332], [-1.536, 4.428, 5.352], [0.0, 7.102, 5.362], [3.076, 1.765, 5.356], [1.536, 4.429, 5.351], [0.001, 1.783, 7.214], [-3.064, 7.085, 7.221], [3.065, 7.085, 7.221], [1.534, 4.423, 7.239], [-1.534, 4.422, 7.242], [4.616, 4.419, 7.233], [3.076, 1.756, 7.26], [6.156, 1.757, 7.262], [0.001, 7.1, 7.274], [0.0, -0.003, 7.75], [3.072, 5.297, 7.863], [6.157, 5.298, 7.864], [1.541, 2.655, 7.882], [7.692, 2.653, 7.886], [0.0, 5.312, 7.898], [-1.543, 7.978, 7.898], [1.545, 7.978, 7.897], [4.616, 2.648, 7.887], [0.001, 0.006, 9.6], [3.068, 5.291, 9.752], [6.157, 5.289, 9.753], [-0.001, 5.318, 9.766], [1.548, 2.646, 9.798], [7.684, 2.644, 9.808], [4.616, 2.638, 9.764], [-1.562, 7.968, 9.866], [1.561, 7.967, 9.866], [0.005, 1.733, 10.303], [3.156, 7.054, 10.244], [-3.155, 7.052, 10.244], [4.612, 4.441, 10.454], [1.516, 4.441, 10.546], [-1.519, 4.444, 10.543], [0.0, 7.052, 10.477], [3.096, 1.788, 10.49], [6.132, 1.783, 10.492], [0.0, -0.428, 12.2], [1.764, 7.783, 12.723], [-1.764, 7.805, 12.709], [-0.029, 3.538, 12.972], [4.604, 3.044, 12.828], [4.6, 6.101, 14.384], [-0.007, 6.139, 14.608], [2.268, 2.128, 14.618], [6.945, 2.137, 14.621], [-2.31, 4.804, 16.218], [-0.006, 0.74, 16.228], [2.299, 4.815, 16.22], [4.598, 0.795, 16.304], [-0.009, 3.443, 17.893], [-2.32, 7.441, 17.919], [4.606, 3.488, 17.889], [2.305, 7.437, 17.914], [4.617, 6.098, 19.591], [6.932, 2.122, 19.583], [-0.004, 6.089, 19.59], [2.287, 2.119, 19.579], [-2.305, 4.764, 21.277], [-0.013, 0.788, 21.287], [2.29, 4.77, 21.294], [4.596, 0.783, 21.239], [2.287, 7.441, 22.949], [4.6, 3.434, 22.911], [-2.322, 7.442, 22.913], [0.004, 3.424, 22.964]]}}, {"contact_face": "(111)", "contact_strains_percent": [-6.2, -6.2], "area_angstrom2": 57.4, "formula": "C63Er16Sb12Si63", "electron_barrier_eV": 1.71, "hole_barrier_eV": 1.2, "interface_energy_J_per_m2": 1.53, "rough_electron_barrier_at_the_opposite_face_eV": 1.93, "k_mesh": [4, 4, 1], "largest_force_eV_per_angstrom": 0.039, "relaxation_settled": true, "thickest_mixed_layer_angstrom": 0.0, "contact_atoms": 28, "contact_atoms_over_3.6_angstrom_from_the_semiconductors": 20, "structure_from_the_learned_potential": {"lattice_angstrom": [[-1.538, 7.993, 0.0], [-6.153, -5.329, 0.0], [-1.526, -3.56, 36.719]], "species": ["Sb", "Sb", "Sb", "Sb", "Er", "Er", "Er", "Er", "C", "C", "C", "C", "C", "C", "C", "Si", "Si", "Si", "Si", "Si", "Si", "Si", "C", "C", "C", "C", "C", "C", "C", "Si", "Si", "Si", "Si", "Si", "Si", "Si", "C", "C", "C", "C", "C", "C", "C", "Si", "Si", "Si", "Si", "Si", "Si", "Si", "C", "C", "C", "C", "C", "C", "C", "Si", "Si", "Si", "Si", "Si", "Si", "Si", "C", "C", "C", "C", "C", "C", "C", "Si", "Si", "Si", "Si", "Si", "Si", "Si", "C", "C", "C", "C", "C", "C", "C", "Si", "Si", "Si", "Si", "Si", "Si", "Si", "C", "C", "C", "C", "C", "C", "C", "Si", "Si", "Si", "Si", "Si", "Si", "Si", "C", "C", "C", "C", "C", "C", "C", "Si", "Si", "Si", "Si", "Si", "Si", "Si", "C", "C", "C", "C", "C", "C", "C", "Si", "Si", "Si", "Si", "Si", "Si", "Si", "Er", "Er", "Er", "Er", "Sb", "Sb", "Sb", "Sb", "Er", "Er", "Er", "Er", "Sb", "Sb", "Sb", "Sb", "Er", "Er", "Er", "Er"], "cartesian_positions_angstrom": [[-4.61, 0.898, -14.384], [-1.706, 3.504, -14.213], [-3.823, -2.93, -14.216], [-0.646, -0.552, -14.218], [-6.161, -3.547, -12.434], [-6.625, 0.088, -12.232], [-2.918, -0.443, -12.229], [-4.315, 3.039, -12.23], [-4.617, 0.887, -10.535], [-6.148, 3.58, -10.46], [-6.183, -1.786, -10.461], [-1.518, 0.867, -10.461], [-1.529, 6.189, -10.337], [-3.06, -1.755, -10.337], [-3.106, 3.556, -10.337], [-4.64, -0.905, -9.807], [-6.157, 1.802, -9.806], [-3.054, 1.764, -9.809], [-1.488, -0.908, -9.747], [-1.581, 4.402, -9.748], [-4.627, 4.495, -9.746], [-6.155, -3.555, -9.725], [-4.63, -0.879, -7.892], [-6.14, 1.782, -7.892], [-3.08, 1.759, -7.893], [-6.155, -3.553, -7.852], [-1.533, -0.883, -7.85], [-4.625, 4.443, -7.849], [-1.538, 4.431, -7.85], [-6.157, 0.005, -7.251], [-3.083, -0.005, -7.251], [-4.61, 2.662, -7.251], [-7.682, 2.656, -7.236], [-4.616, -2.652, -7.237], [-1.552, 2.657, -7.237], [-3.078, 5.328, -7.232], [-4.619, -2.66, -5.342], [-6.155, 0.003, -5.348], [-3.081, -0.002, -5.349], [-4.614, 2.663, -5.348], [0.004, -0.001, -5.342], [-1.543, 2.66, -5.342], [-3.078, 5.328, -5.338], [-6.154, -3.553, -4.721], [-1.539, 4.441, -4.723], [-4.617, -0.885, -4.722], [-6.151, 1.776, -4.722], [-1.54, -0.888, -4.724], [-3.08, 1.773, -4.722], [-4.616, 4.44, -4.723], [-6.153, -3.553, -2.831], [-1.538, 4.441, -2.831], [-4.615, -0.888, -2.831], [-6.153, 1.776, -2.831], [-1.538, -0.888, -2.831], [-3.077, 1.776, -2.831], [-4.615, 4.441, -2.831], [-1.538, 0.888, -2.204], [-3.077, 3.553, -2.204], [-6.153, -1.776, -2.204], [-1.538, 6.217, -2.204], [-3.077, -1.776, -2.204], [-4.615, 0.888, -2.204], [-6.153, 3.553, -2.204], [-1.538, 0.888, -0.317], [-3.077, 3.553, -0.317], [-6.153, -1.776, -0.317], [-1.538, 6.217, -0.317], [-3.077, -1.776, -0.317], [-4.615, 0.888, -0.317], [-6.153, 3.553, -0.317], [-4.615, -2.664, 0.314], [-6.153, 0.0, 0.314], [-3.077, 0.0, 0.314], [-4.615, 2.664, 0.314], [0.0, 0.0, 0.314], [-1.538, 2.664, 0.314], [-3.077, 5.329, 0.314], [-4.615, -2.664, 2.206], [-6.153, 0.0, 2.206], [-3.077, 0.0, 2.206], [-4.615, 2.664, 2.206], [0.0, 0.0, 2.206], [-1.538, 2.664, 2.206], [-3.077, 5.329, 2.206], [-1.538, 0.888, 2.831], [-3.077, 3.553, 2.831], [-6.153, -1.776, 2.831], [-1.538, 6.217, 2.831], [-3.077, -1.776, 2.831], [-4.615, 0.888, 2.831], [-6.153, 3.553, 2.831], [-1.538, 0.887, 4.719], [-3.074, 3.559, 4.722], [-6.158, -1.776, 4.722], [-1.536, 6.212, 4.722], [-3.078, -1.774, 4.719], [-4.612, 0.891, 4.719], [-6.154, 3.553, 4.728], [-6.159, -3.551, 5.349], [-1.538, 4.441, 5.364], [-4.622, -0.888, 5.341], [-6.152, 1.772, 5.348], [-1.534, -0.893, 5.342], [-3.073, 1.784, 5.342], [-4.612, 4.445, 5.348], [-1.529, -0.894, 7.227], [-4.626, -0.89, 7.226], [-3.076, 1.79, 7.228], [-4.607, 4.449, 7.238], [-6.152, 1.768, 7.238], [-6.163, -3.546, 7.239], [-1.538, 4.443, 7.279], [-3.077, 0.002, 7.805], [-7.684, 2.67, 7.856], [-4.623, 2.672, 7.857], [-4.616, -2.671, 7.856], [-6.145, -0.001, 7.899], [-3.078, 5.339, 7.9], [-1.545, 2.662, 7.901], [-3.081, 0.003, 9.657], [-6.138, -5.305, 9.738], [-4.607, -2.689, 9.739], [-4.647, 2.671, 9.742], [-3.076, 5.36, 9.839], [-6.131, -0.016, 9.838], [-1.567, 2.652, 9.842], [-1.547, -0.781, 10.365], [-4.524, -0.935, 10.368], [-3.168, 1.721, 10.368], [-6.171, 1.791, 10.459], [-6.133, -3.549, 10.46], [-4.624, 4.425, 10.46], [-1.539, 4.442, 10.487], [-5.585, -0.195, 12.859], [-1.986, 2.265, 12.858], [-3.186, 5.922, 12.856], [-6.15, 3.558, 13.016], [-3.938, -2.122, 14.776], [-0.794, 0.304, 14.776], [-4.474, 1.818, 14.768], [-1.54, 4.44, 14.903], [-6.157, -2.719, 16.705], [-3.073, 0.012, 16.747], [-6.85, 1.343, 16.71], [-3.892, 4.022, 16.72], [-5.372, -0.48, 18.628], [-2.305, 2.258, 18.631], [-6.174, 3.546, 18.651], [-3.045, 6.221, 18.596], [-0.835, 0.422, 20.546], [-3.772, -2.256, 20.538], [-1.522, 4.509, 20.552], [-4.608, 1.766, 20.524]]}, "structure_relaxed_in_r2scan": {"lattice_angstrom": [[-1.538, 7.993, 0.0], [-6.153, -5.329, 0.0], [-1.527, -3.557, 36.46]], "species": ["Sb", "Sb", "Sb", "Sb", "Er", "Er", "Er", "Er", "C", "C", "C", "C", "C", "C", "C", "Si", "Si", "Si", "Si", "Si", "Si", "Si", "C", "C", "C", "C", "C", "C", "C", "Si", "Si", "Si", "Si", "Si", "Si", "Si", "C", "C", "C", "C", "C", "C", "C", "Si", "Si", "Si", "Si", "Si", "Si", "Si", "C", "C", "C", "C", "C", "C", "C", "Si", "Si", "Si", "Si", "Si", "Si", "Si", "C", "C", "C", "C", "C", "C", "C", "Si", "Si", "Si", "Si", "Si", "Si", "Si", "C", "C", "C", "C", "C", "C", "C", "Si", "Si", "Si", "Si", "Si", "Si", "Si", "C", "C", "C", "C", "C", "C", "C", "Si", "Si", "Si", "Si", "Si", "Si", "Si", "C", "C", "C", "C", "C", "C", "C", "Si", "Si", "Si", "Si", "Si", "Si", "Si", "C", "C", "C", "C", "C", "C", "C", "Si", "Si", "Si", "Si", "Si", "Si", "Si", "Er", "Er", "Er", "Er", "Sb", "Sb", "Sb", "Sb", "Er", "Er", "Er", "Er", "Sb", "Sb", "Sb", "Sb", "Er", "Er", "Er", "Er"], "cartesian_positions_angstrom": [[-4.615, 0.903, -14.352], [-1.68, 3.508, -14.158], [-3.821, -2.934, -14.163], [-0.654, -0.552, -14.162], [-6.16, -3.556, -12.367], [-6.55, 0.034, -12.143], [-2.91, -0.366, -12.144], [-4.395, 3.002, -12.146], [-4.616, 0.888, -10.552], [-6.154, 3.582, -10.465], [-6.18, -1.79, -10.464], [-1.514, 0.873, -10.465], [-1.528, 6.193, -10.344], [-3.062, -1.754, -10.341], [-3.105, 3.554, -10.345], [-4.635, -0.913, -9.795], [-6.166, 1.805, -9.797], [-3.047, 1.772, -9.798], [-1.486, -0.912, -9.746], [-1.586, 4.405, -9.747], [-4.622, 4.5, -9.746], [-6.154, -3.552, -9.714], [-4.628, -0.877, -7.887], [-6.138, 1.782, -7.888], [-3.08, 1.76, -7.888], [-6.154, -3.553, -7.853], [-1.53, -0.882, -7.853], [-4.625, 4.445, -7.854], [-1.538, 4.43, -7.854], [-6.156, 0.004, -7.247], [-3.079, -0.005, -7.248], [-4.61, 2.664, -7.248], [-7.682, 2.658, -7.236], [-4.614, -2.653, -7.236], [-1.55, 2.659, -7.236], [-3.077, 5.329, -7.236], [-4.618, -2.66, -5.342], [-6.154, 0.003, -5.347], [-3.079, -0.002, -5.347], [-4.612, 2.664, -5.347], [0.006, 0.0, -5.342], [-1.541, 2.659, -5.343], [-3.077, 5.329, -5.341], [-6.154, -3.553, -4.72], [-1.539, 4.44, -4.722], [-4.617, -0.885, -4.721], [-6.15, 1.776, -4.721], [-1.538, -0.888, -4.722], [-3.079, 1.773, -4.721], [-4.615, 4.441, -4.722], [-6.153, -3.553, -2.831], [-1.538, 4.441, -2.831], [-4.615, -0.888, -2.831], [-6.153, 1.776, -2.831], [-1.538, -0.888, -2.831], [-3.077, 1.776, -2.831], [-4.615, 4.441, -2.831], [-1.538, 0.888, -2.204], [-3.077, 3.553, -2.204], [-6.153, -1.776, -2.204], [-1.538, 6.217, -2.204], [-3.077, -1.776, -2.204], [-4.615, 0.888, -2.204], [-6.153, 3.553, -2.204], [-1.538, 0.888, -0.317], [-3.077, 3.553, -0.317], [-6.153, -1.776, -0.317], [-1.538, 6.217, -0.317], [-3.077, -1.776, -0.317], [-4.615, 0.888, -0.317], [-6.153, 3.553, -0.317], [-4.615, -2.664, 0.314], [-6.153, 0.0, 0.314], [-3.077, 0.0, 0.314], [-4.615, 2.664, 0.314], [0.0, 0.0, 0.314], [-1.538, 2.664, 0.314], [-3.077, 5.329, 0.314], [-4.615, -2.664, 2.206], [-6.153, 0.0, 2.206], [-3.077, 0.0, 2.206], [-4.615, 2.664, 2.206], [0.0, 0.0, 2.206], [-1.538, 2.664, 2.206], [-3.077, 5.329, 2.206], [-1.538, 0.888, 2.831], [-3.077, 3.553, 2.831], [-6.153, -1.776, 2.831], [-1.538, 6.217, 2.831], [-3.077, -1.776, 2.831], [-4.615, 0.888, 2.831], [-6.153, 3.553, 2.831], [-1.539, 0.887, 4.72], [-3.073, 3.558, 4.723], [-6.158, -1.774, 4.723], [-1.536, 6.214, 4.724], [-3.078, -1.774, 4.72], [-4.613, 0.89, 4.72], [-6.153, 3.554, 4.729], [-6.159, -3.55, 5.35], [-1.538, 4.442, 5.367], [-4.62, -0.887, 5.345], [-6.152, 1.771, 5.351], [-1.536, -0.892, 5.346], [-3.074, 1.782, 5.345], [-4.61, 4.446, 5.35], [-1.531, -0.89, 7.233], [-4.621, -0.89, 7.231], [-3.076, 1.787, 7.231], [-4.606, 4.448, 7.24], [-6.152, 1.766, 7.241], [-6.162, -3.546, 7.239], [-1.537, 4.443, 7.286], [-3.076, 0.003, 7.827], [-7.683, 2.672, 7.86], [-4.624, 2.67, 7.86], [-4.613, -2.672, 7.858], [-6.142, -0.004, 7.906], [-3.078, 5.342, 7.907], [-1.545, 2.659, 7.903], [-3.076, 0.006, 9.685], [-6.138, -5.302, 9.738], [-4.602, -2.685, 9.737], [-4.644, 2.67, 9.741], [-3.072, 5.363, 9.842], [-6.129, -0.018, 9.846], [-1.565, 2.657, 9.842], [-1.531, -0.77, 10.406], [-4.518, -0.946, 10.391], [-3.174, 1.736, 10.387], [-6.175, 1.788, 10.446], [-6.134, -3.538, 10.44], [-4.614, 4.424, 10.446], [-1.541, 4.444, 10.474], [-5.663, -0.136, 12.76], [-1.899, 2.253, 12.78], [-3.22, 5.828, 12.768], [-6.149, 3.548, 12.885], [-3.96, -2.137, 14.683], [-0.773, 0.276, 14.699], [-4.486, 1.816, 14.67], [-1.542, 4.415, 14.848], [-6.155, -2.73, 16.607], [-3.073, 0.015, 16.6], [-6.837, 1.328, 16.609], [-3.908, 4.034, 16.594], [-5.359, -0.494, 18.498], [-2.318, 2.258, 18.486], [-6.166, 3.532, 18.527], [-3.056, 6.223, 18.452], [-0.846, 0.433, 20.39], [-3.766, -2.271, 20.402], [-1.52, 4.512, 20.395], [-4.606, 1.758, 20.392]]}}], "notes_on_the_results": {"notes": ["the search could add or remove atoms at the chemical potentials given, as if from a reservoir, and the interface energy includes what that gained; had the two crystals been their only source, with pure elements left over, the same cells would give 2.41 J/m², or less if those elements reacted in turn"]}, "run_times": ["structure search with the learned potential PET-MAD, 2 runs (154 to 200 atoms): 559 to 738 s each on 16 vCPUs (AMD EPYC).", "r²SCAN relaxation in our DFT code, 2 runs (154 to 200 atoms): 143 to 312 s each on 16 vCPUs (Intel Xeon).", "r²SCAN single point in our DFT code (200 atoms): 1,177 s on 16 vCPUs (Intel Xeon).", "r²SCAN single point in our DFT code (154 atoms): 160 s on 16 vCPUs (Intel Xeon)."]}